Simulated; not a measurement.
{"formula": "Pb4VSb3O13", "space_group": "Cm", "property": "orbital make-up of the electronic states", "method": {"name": "r²SCAN+U (U = 1 eV on V), with Löwdin's projections of the states", "program": "our DFT code", "known_error": "In our tests on eleven compounds of Cr to Ni, VASP's U, which acts on other orbitals than our DFT code's, gave the d states 1 to 9 points more of the valence edge, in one made the lowest empty state another band's, and moved the d states' centre up by up to 0.4 eV and the anion's p down by up to 0.6 in the five where those were compared, while another choice of orbitals often changes a share by 10 to 60% of itself."}, "notes": ["Our DFT code projects the states on free atoms' orbitals, made orthogonal by Löwdin's method, and our own script averages over energy, so counts and shares are approximate.", "A shell's centre is the mean energy of the middle 80% of its filled states, over all its element's atoms, and its marks are the means around their 10% and 90% points. Its count includes its share of the bonds, so a formally empty shell has one too.", "What a shell has below the lowest energy that is counted, as in the 2s bands of N, O and F, is left out, so its count can be short.", "Energies are from the valence-band top, and states are counted down to −12 eV, or −17 for Pb 6s and Sb 5s. A shell may have gaps between its marks, so its centre is a mean and needn't be a level. Weight in a distant band can pull a mark far out, and the centre too.", "The U lowers the filled states of the shell that it acts on and raises the empty ones, so these figures depend on its size.", "The shares of the highest filled and the lowest empty state are means over any states that are degenerate with them. Those within 0.3 eV can differ, since a flatter band nearby can outweigh that state.", "The rest of the states lies in shells that aren't named, such as most elements' outer s, or in no orbital, as between the atoms. Most metals' empty p shells aren't projected on, so their neighbours' counts and shares take in part of that weight.", "These states are calculated without spin–orbit coupling, which would split Pb 6p and Sb 5p, and could mix or swap the make-up of the band edges.", "The remaining notes are on the crystal's structure and ground state.", "In our tests on oxides, the gap in r²SCAN with a U missed measured ones by 0.5 eV on average, and was about as often too wide as too narrow.", "r²SCAN+U can choose the wrong magnetic order, or give one to a crystal that really has none.", "With a U, an order of the d orbitals can distort a crystal far more than it really does."], "caution": "The crystal's structure or ground state is in some doubt; see the notes after the results.", "values": {"filled_shells": {"Pb 6s": {"electrons_per_atom": 1.8, "centre_eV": -7.13, "lower_mark_eV": -9.4, "upper_mark_eV": -2.1}, "Pb 6p": {"electrons_per_atom": 1.0, "centre_eV": -4.77, "lower_mark_eV": -7.3, "upper_mark_eV": -2.8}, "V 3d": {"electrons_per_atom": 3.0, "centre_eV": -2.19, "lower_mark_eV": -5.9, "upper_mark_eV": -0.2}, "Sb 5s": {"electrons_per_atom": 0.7, "centre_eV": -10.03, "lower_mark_eV": -11.1, "upper_mark_eV": -6.5}, "Sb 5p": {"electrons_per_atom": 1.1, "centre_eV": -6.71, "lower_mark_eV": -8.7, "upper_mark_eV": -4.6}, "O 2p": {"electrons_per_atom": 5.0, "centre_eV": -4.34, "lower_mark_eV": -7.8, "upper_mark_eV": -2.5}}, "shares_within_0.3_eV_of_the_valence_band_top_percent": {"V 3d": 68, "O 2p": 24, "Pb 6p": 2, "Pb 6s": 1, "Sb 5p": 1, "Sb 5s": 1, "the rest": 2}, "shares_within_0.3_eV_of_the_conduction_band_bottom_percent": {"Pb 6p": 66, "O 2p": 8, "Pb 6s": 5, "Sb 5s": 3, "Sb 5p": 2, "the rest": 16}, "shares_of_the_highest_filled_state_percent": {"V 3d": 65, "O 2p": 29, "Pb 6s": 2, "Sb 5p": 1, "the rest": 2}, "shares_of_the_lowest_empty_state_percent": {"Pb 6p": 69, "O 2p": 5, "Pb 6s": 3, "Sb 5s": 3, "Sb 5p": 2, "V 3d": 1, "the rest": 17}}, "structure": {"cell": {"a": 12.77, "b": 7.448, "c": 7.435, "beta": 124.81}, "sites": [["Pb", "2a", 0, 0, 0], ["Pb", "2a", 0.0026, 0, 0.4964], ["Pb", "4b", 0.247, 0.2472, 0.4947], ["V", "2a", 0.5005, 0, 0.9972], ["Sb", "2a", 0.5003, 0, 0.4998], ["Sb", "4b", 0.2498, 0.2506, 0.998], ["O", "2a", 0.1779, 0, 0.9251], ["O", "2a", 0.4287, 0, 0.6705], ["O", "2a", 0.5747, 0, 0.3315], ["O", "2a", 0.8197, 0, 0.0695], ["O", "2a", 0.8761, 0, 0.6209], ["O", "4b", 0.1232, 0.3036, 0.6808], ["O", "4b", 0.1278, 0.3051, 0.0699], ["O", "4b", 0.372, 0.1993, 0.9242], ["O", "4b", 0.3761, 0.1983, 0.3186]], "relaxed_in": "r²SCAN+U (U = 1 eV on V)", "starting_structure": "a guess, made by putting other elements into another crystal's structure, and relaxing or resizing it with learned potentials"}, "ground_state": {"method": "r²SCAN+U", "program": "our DFT code", "energy_above_hull_meV_per_atom": 0, "magnetic_order": "antiferromagnetic", "kind_of_order_is_decided_in_this_method": false}, "notes_on_the_results": {"notes": ["The remaining notes are on the crystal's structure and ground state.", "The crystal's structure is within 0.1 Å of space group R3m.", "The crystal's relaxation began in space group R3m with 21 atoms in the primitive cell, and didn't keep that symmetry.", "The magnetic order is undecided, since the lowest states are too close to rank with confidence.", "The electrons with a U may settle in several states, and this is the lowest that a search found in this cell."]}, "run_times": {"this_property": ["Our DFT code, r²SCAN+U single point with density of states (42 atoms, 108 k-points, 405-point k-mesh for the density of states, spin-polarised): 9.8 min on 16 vCPUs (Intel Xeon)."]}}